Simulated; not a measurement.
{"formula": "HfNi5Pt6", "space_group": "Cmmm", "property": "Bader charges", "method": {"name": "r²SCAN, with Bader's analysis of the density", "program": "our DFT code", "known_error": "In our tests on over 100 crystals, our DFT code's and VASP's mean charges of an element differed by 0.01 e in the median, and by about 0.3 e at most, in perchlorates, where our DFT code's match a calculation with all the electrons."}, "notes": ["Sites are numbered by element in the order of the structure's list, and are given only where an element's atoms differ by 0.05 e or more.", "A Bader charge is not an oxidation state: in a salt it's usually smaller, and in an alloy it also counts how the atoms share the space.", "Our own script averages the atoms' charges, and gives any maximum of the density on a bond between two like atoms of a non-metal or metalloid to those atoms.", "Electrons between the atoms, as in an electride, count as an atom's unless the density has a maximum there.", "The values leave out spin–orbit coupling.", "The remaining notes are on the crystal's structure and ground state.", "r²SCAN can give a metal moments that are too large, or that the real one lacks, and can choose the wrong order."], "structure": {"cell": {"a": 3.876, "b": 11.583, "c": 7.388}, "sites": [["Hf", "2a", 0, 0, 0], ["Ni", "2d", 0, 0, 0.5], ["Ni", "4i", 0, 0.3282, 0], ["Ni", "4j", 0, 0.3403, 0.5], ["Pt", "4l", 0, 0.5, 0.256], ["Pt", "8n", 0, 0.1696, 0.2576]], "relaxed_in": "r²SCAN", "starting_structure": "a calculated one from the Alexandria database"}, "values": {"mean_charges_e": {"Hf": 1.92, "Ni": 0.33, "Pt": -0.6}, "charges_of_unlike_sites_e": {"Ni1": 0.41, "Ni2": 0.23, "Ni3": 0.39, "Pt1": -0.67, "Pt2": -0.56}, "mean_basin_volumes_Å3": {"Hf": 11.1, "Ni": 10.4, "Pt": 17.1}}, "ground_state": {"method": "r²SCAN", "program": "our DFT code", "energy_above_hull_meV_per_atom": 64, "magnetic_order": "ferromagnetic"}, "run_times": {"this_property": ["Our DFT code, r²SCAN single point with Bader charges (12 atoms, 600 k-points, spin-polarised): 65 s on 16 vCPUs (Intel Xeon)."]}}